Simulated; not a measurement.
{"formula": "WMoO6", "space_group": "Amm2", "property": "point defect", "of": {"defect": "interstitial O"}, "method": {"name": "DD-RSH-CAM supercell at one k-point, with the atoms held where r²SCAN left them after a search in PBEsol, and corrected for its size", "program": "VASP 6.6.1, with our DFT code for the band gap and the permittivities, and pydefect 0.10.1 for the correction", "known_error": "This sort of defect wasn't checked systematically, but donors' levels deeper than 0.1 eV were 0.4 eV from measured ones on average, and anion vacancies' 0.2 eV."}, "notes": ["Charges from +4 to −2 were calculated, in a supercell of 64 atoms whose images lie 10.7 Å apart. There, at one mean-value k-point, away from Γ, VASP relaxed 20 defect structures with PBEsol, and then, with r²SCAN, the best at each charge that the defect held. A relaxation stops, often at its first step in the second functional, once it is predicted to gain under 4 meV more in the first or 8 meV in the second, and that gain is counted. One that runs out of steps may have up to 50 meV left. The size correction (after Kumagai and Oba) uses a static permittivity of 9 to 176 by axis.", "Only its likeliest places were calculated, so a lower one may have been missed.", "The remaining notes are on the crystal's structure and ground state.", "The gap in r²SCAN is typically 20 to 30% too narrow, by our tests."], "caution": "Some of these results are doubtful; see the notes after them.", "values": {"stable_charges": null, "transition_levels": null}, "structure": {"cell": {"a": 7.364, "b": 5.512, "c": 5.559}, "sites": [["W", "2a", 0, 0, 0], ["Mo", "2b", 0.5, 0, 0.1482], ["O", "4c", 0.2509, 0, 0.0693], ["O", "4d", 0, 0.2455, 0.7965], ["O", "4e", 0.5, 0.2443, 0.3425]], "relaxed_in": "r²SCAN", "starting_structure": "a calculated one from the Materials Project"}, "ground_state": {"method": "r²SCAN", "program": "our DFT code", "energy_above_hull_meV_per_atom": 7, "magnetic_order": "none"}, "notes_on_the_results": {"notes": ["VASP then ran DD-RSH-CAM on eight of the defect's structures and on the perfect cell, with the atoms held. Those are the states that were stable in r²SCAN or might become so, and the hybrid hasn't tested any other charge. The valence-band top is the perfect cell's highest level, moved by r²SCAN's step from its k-point to the true top, and the gap of 3.6 eV is DD-RSH-CAM's by our DFT code. These values leave out spin–orbit coupling, which narrows the ground state's gap by 0.07 eV. DD-RSH-CAM's share of exact exchange falls from 100% at short range to 20% at long range, which is the inverse of the crystal's electronic permittivity, and is half way between at 0.4 Å. Where a band edge is made of d levels whose shell isn't full, DD-RSH-CAM's gap can be far too wide: by 1 to 3 eV in the monoxides from MnO to NiO (Liu et al., 2020, J. Phys.: Condens. Matter 32, 015502). In our tests it is 0.7 eV too wide in TiO₂, whose shell is empty, and in LiCoO₂, whose cobalt has no moment, it is 6.5 eV where HSE06 gives 4.2.", "Its levels in DD-RSH-CAM aren't settled, since not every run finished soundly.", "Counting from the valence-band top, the study from r²SCAN's energies, in HSE06's gap of 2.7 eV, has (+4/+3) at 0.26 eV; (+3/+1) at 1.31 eV; (+1/0) at 1.32 eV; (0/−2) at 2.01 eV. That puts (+4/+3) 2.47 eV, (+3/+1) 1.42 eV, (+1/0) 1.40 eV and (0/−2) 0.72 eV below HSE06's conduction-band bottom. Not all of that study's levels are settled.", "These further numbers aren't settled. By DD-RSH-CAM's own states, at +3, +2, +1, 0, −1 and −2, the metastable (−1/−2) lies 1.70 eV below the conduction-band bottom, (+3/+1) lies 1.50 eV below the conduction-band bottom and (+1/−2) lies 1.13 eV below the conduction-band bottom.", "Another form of this crystal is 4 meV per atom lower, so this one may be unstable to a distortion that this supercell can't hold."]}, "run_times": {"this_property": ["Our DFT code, r²SCAN DFPT permittivity and Born charges with their ground state (8 atoms, 128 k-points, further k-points of its own for the field's response): 12 s on 16 vCPUs (AMD EPYC).", "Our DFT code, RPA@r²SCAN dielectric matrix at one q-point with its ground state (8 atoms, 4 k-points, 1,013 empty bands, 150 eV screening cutoff): 10 s on 16 vCPUs (AMD EPYC).", "Our DFT code, DD-RSH-CAM single point (8 atoms, 72 k-points): 21 s on 16 vCPUs (AMD EPYC).", "Our DFT code, DD-RSH-CAM's screened stand-in single point with band energies (8 atoms, 72 k-points, bands at 2 k-points): 33 s on 16 vCPUs (AMD EPYC).", "Our DFT code, r²SCAN single point (8 atoms, 72 k-points): 5 s on 4 vCPUs (AMD EPYC).", "Our DFT code, HSE06 single point with band energies (8 atoms, 72 k-points, bands at 2 k-points): 24 s on 16 vCPUs (AMD EPYC).", "Our DFT code, r²SCAN single point with band energies (8 atoms, 200 k-points, bands at 4 k-points): 11 s on 4 vCPUs (AMD EPYC).", "Our DFT code, r²SCAN DFPT Γ-point phonons, permittivity and Born charges with their ground state (8 atoms, 128 k-points, further k-points of its own for the field's response): 18 s on 16 vCPUs (AMD EPYC).", "Our DFT code, r²SCAN DFPT Γ-point phonons with their ground state (8 atoms, 512 k-points): 22 s on 16 vCPUs (AMD EPYC).", "pydefect, finite-size charge corrections, 38 runs: 3 to 7 s each on 4 vCPUs (AMD EPYC), summing to 2.5 min.", "Its runs, timed or not, include those on the perfect crystal, and the semilocal search for the defect's structures."]}}